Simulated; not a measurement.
{"film": "amorphous Sc₂O₃", "guest": "Mo", "charge": "0", "method": "Plane-wave PAW DFT in our DFT code, at Γ, in fixed periodic cells with one added atom of the guest. Many starts were proposed by a learned potential, and r²SCAN found every structure here, with a cutoff of 330 eV, coarse grids and a held total spin. Energies are single points at those structures, with a free spin and the program's search for lower electronic states, in r²SCAN, r²SCAN+rVV10 and PBEsol at 570 eV, and in HSE06 and DD-PBE0 at 510 eV. (The cutoffs are smooth, and the program's warnings quote their upper ends, 10% higher.) Another method may prefer another site, spin or path than r²SCAN's. DD-PBE0 is PBE0 with 1/ε∞ of exact exchange, here 0.23. A full shell with a wide gap was tested for a magnetic state only in r²SCAN. There is no spin–orbit coupling, and no thermal or zero-point term. A cell's highest filled and lowest empty Kohn–Sham levels are given where they lie at the guest, shifted for its images, which can put them outside the gap.", "cells": "The film is modelled by 6 periodic cells, with no surface, which were chosen from 11 for a low energy and a wide gap. First the learned potential PET-MAD-S 1.6 quenched them from the melt at a median rate of about 300 K/ps, with springs to keep hot anions from pairing. r²SCAN, in an earlier build of our DFT code, then aged each by keeping whichever of over 100 local disturbances lowered it, and r²SCAN+rVV10 relaxed it to zero stress. This record uses 2 of them.", "check_against_measurements": "This film and charge haven't been checked. In the method's main check, which it missed, singly charged ions' barriers in SiO₂ and As₂Se₃ were about a quarter too low. Six looser comparisons were from 56% too low to 31% too high, and four disputed or doubtful measurements were missed by factors of 2 to 9.", "known_errors": "Cells' barriers scatter by a median 21% of their mean. A missed chain leaves a barrier too high, and a missed site too low. Searched twice as hard from another seed, 11 barriers under 2.8 eV moved by a mean of 7% (37% at worst). Higher ones are usually too high: 11 moved by a mean of 12% (39% at worst), mostly downwards. The RPA, at r²SCAN's structures, differed from 113 full shells' barriers by a mean of 4%, and VASP's r²SCAN from 14 barriers by 1%. In cells four times as large, 9 barriers at charge +1 moved by a mean of 1.4%, and 3 other saddles weren't found again. Real films have rarer and deeper traps, and other defects, than a few small cells do.", "film_alone": {"atoms_in_a_cell": {"O": 63, "Sc": 42}, "density_g_per_cm3": 3.88, "r²SCAN_permittivity_at_Γ_as_a_median_of_three_cells": {"static": 20.17, "optical": 4.29}, "gap_at_Γ_eV": {"r²SCAN": 4.35, "r²SCAN+rVV10": 4.34, "PBEsol": 3.83, "HSE06": 5.58, "DD-PBE0": 6.14}}, "definitions": "A cell's barrier is the highest top on the lowest chain of hops found that takes the guest from its lowest site to a site at least 10 Å away, and counts from the lowest site. The search, in r²SCAN, pulled the guest from the low sites in many directions, ran elastic bands between some of them, converged the saddles that mattered, and relaxed to both sides of each. The other methods were run only at the first site and r²SCAN's one or two highest tops, so they can miss their own highest. It's that atom's own barrier, with no field and no other defect. The charge is the whole cell's, and the barrier has no correction for its images. The film's strain energy is that of its atoms as they stand, with the guest taken away, over the untouched film. Its lasting change compares the last site with the first, each emptied and relaxed. Two of the film's atoms count as bonded up to 0.33 Å over their covalent radii's sum, unless both are Si, Ge, B or P and they share two or more N, O or C neighbours. A bond is listed as broken or made only if their distance also changes by over 0.5 Å, and a metal's contacts with metals, Si or Ge aren't listed.", "this_charge's_mean_energy_over_the_stablest_at_mid-gap_eV": {"r²SCAN": 4.73, "HSE06": 5.35}, "mean_barrier_eV": {"r²SCAN": 2.43, "r²SCAN+rVV10": 2.44, "PBEsol": 2.27, "HSE06": 2.5, "DD-PBE0": 2.49}, "methods_spread_percent_of_r²SCAN's": 9, "methods_agree_on_the_cells'_order": true, "rates": {"about": "log₁₀ of the rate a second of such a move, from each method's mean barrier, with an assumed prefactor of 10¹³ a second, no field, and the film and the charge unchanged. An error of 0.2 eV is 1.5 powers of ten at 400 °C.", "100 °C": {"r²SCAN": -19.8, "r²SCAN+rVV10": -20.0, "PBEsol": -17.7, "HSE06": -20.8, "DD-PBE0": -20.6, "r²SCAN's_slowest_and_fastest_cells": [-26.0, -13.6]}, "400 °C": {"r²SCAN": -5.2, "r²SCAN+rVV10": -5.3, "PBEsol": -4.0, "HSE06": -5.7, "DD-PBE0": -5.6, "r²SCAN's_slowest_and_fastest_cells": [-8.6, -1.7]}}, "by_cell": {"cell 1": {"search": "8 paths that a learned potential proposed, 661 pulls and 35 bands met 226 sites and 56 converged saddles, in 22,600 force calls, of which the last 4,749 gained little or nothing.", "barrier_eV": {"r²SCAN": 2.88, "r²SCAN+rVV10": 2.92, "PBEsol": 2.71, "HSE06": 3.01, "DD-PBE0": 3.01}, "r²SCAN": {"lowest_site": {"film's_bonds_changed": {"broken": {"Sc–O": 14}, "made": {"Sc–O": 11}}, "neighbours_Å": "O 2.16, O 2.17, O 2.24, O 2.29, O 2.32, O 2.40, Sc 2.82", "guest's_Bader_charge_e": 0.81, "cell's_moment_μB": 0, "highest_filled_level": {"over_the_film's_valence_edge_eV": 3.19, "share_on_the_guest": 0.49}, "film's_strain_energy_eV": 3.62, "atoms_within_3.6_Å_of_the_guest_xyz": "O 1.73 0.92 -0.89; O -1.47 -0.49 1.51; O 1.09 -1.68 1.00; O -1.04 2.03 -0.07; O 0.77 -1.28 -1.78; O 1.00 1.09 1.89; Sc -1.85 1.04 -1.85; Sc 0.65 2.60 -1.25; Sc -2.74 -1.35 -0.02; Sc -0.69 -2.60 1.47; Sc -0.46 0.27 3.12; Sc 1.38 -2.85 -0.62; Sc 2.90 1.38 0.71; Sc 0.02 2.94 1.57; Sc 2.71 -0.44 -2.07; O -0.25 1.92 -3.00; Sc -0.76 -1.61 -3.10; Sc -2.94 1.23 1.66"}, "highest_top": {"distance_from_the_lowest_site_Å": 2.1, "film's_bonds_changed_since_then": {"broken": {"Sc–O": 13}, "made": {"Sc–O": 13}}, "neighbours_Å": "O 2.03, O 2.14, O 2.17, O 2.27, O 2.32, Sc 2.64, Sc 2.64, Sc 2.75", "guest's_Bader_charge_e": 0.89, "cell's_moment_μB": 0.0, "guest's_Hirshfeld_moment_μB": 0.11, "highest_filled_level": {"over_the_film's_valence_edge_eV": 3.2, "share_on_the_guest": 0.5}, "film's_strain_energy_eV": 2.49, "atoms_within_3.6_Å_of_the_guest_xyz": "O -1.65 -1.18 0.01; O -0.01 1.55 -1.48; O 1.82 0.55 1.04; O -0.60 1.88 1.12; O 1.11 -1.45 -1.44; Sc -2.12 0.58 1.47; Sc 1.20 2.36 0.03; Sc 1.03 -1.26 2.22; Sc 2.71 -0.72 -0.34; O -0.97 -0.51 2.65; Sc -0.83 -2.22 -1.64; Sc 0.91 0.23 -2.80; O 2.55 0.81 -1.74; O -0.86 -0.84 -3.15"}, "hops": [{"top_eV": 1.57, "neighbours_at_the_top_Å": "O 2.17, O 2.17, O 2.19, O 2.31, O 2.61, Sc 2.65, Sc 2.71, Sc 2.75", "next_site_eV": 0.99, "neighbours_there_Å": "O 2.15, O 2.15, O 2.17, O 2.22, O 2.46, Sc 2.53, O 2.53, Sc 2.65", "guest_moves_Å": 0.9, "film's_largest_move_Å": 1.3, "lesser_sites_passed": 1}, {"top_eV": 2.88, "neighbours_at_the_top_Å": "O 2.03, O 2.14, O 2.17, O 2.27, O 2.32, Sc 2.64, Sc 2.64, Sc 2.75", "next_site_eV": 1.89, "neighbours_there_Å": "O 2.09, O 2.18, O 2.19, O 2.21, O 2.26, Sc 2.58, Sc 2.58, O 2.66", "guest_moves_Å": 3.1, "film's_largest_move_Å": 0.8, "lesser_sites_passed": 3}, {"top_eV": 2.85, "neighbours_at_the_top_Å": "O 2.00, O 2.10, O 2.13, O 2.31, Sc 2.43, Sc 2.50, O 2.73", "next_site_eV": 0.82, "neighbours_there_Å": "O 1.96, O 2.23, O 2.25, O 2.29, O 2.29, Sc 2.63, Sc 2.73", "guest_moves_Å": 3.5, "film's_largest_move_Å": 1.5, "lesser_sites_passed": 3}, {"top_eV": 2.31, "neighbours_at_the_top_Å": "O 2.06, O 2.15, O 2.19, O 2.31, O 2.51, Sc 2.54, O 2.54, Sc 2.68, Sc 2.71", "next_site_eV": 0.99, "neighbours_there_Å": "O 2.18, O 2.23, O 2.26, O 2.27, O 2.29, O 2.50, Sc 2.71", "guest_moves_Å": 3.0, "film's_largest_move_Å": 1.2, "lesser_sites_passed": 5}, {"top_eV": 2.53, "neighbours_at_the_top_Å": "O 1.99, O 2.19, O 2.20, O 2.35, Sc 2.44, Sc 2.75", "next_site_eV": 1.86, "neighbours_there_Å": "O 1.95, O 2.06, O 2.17, O 2.18, O 2.41, Sc 2.54, Sc 2.71", "guest_moves_Å": 2.4, "film's_largest_move_Å": 0.4, "lesser_sites_passed": 2}, {"top_eV": 2.39, "neighbours_at_the_top_Å": "O 2.00, O 2.03, O 2.09, Sc 2.62, Sc 2.67, O 2.69", "next_site_eV": 2.02, "neighbours_there_Å": "O 2.02, O 2.12, O 2.15, O 2.34, Sc 2.67, O 2.76", "guest_moves_Å": 2.3, "film's_largest_move_Å": 2.7, "lesser_sites_passed": 3}], "film's_bonds_changed_at_the_end": {"broken": {"Sc–O": 8}, "made": {"Sc–O": 10}}, "lasting_change_in_the_film_eV": 1.98}}, "cell 2": {"search": "11 paths that a learned potential proposed, 445 pulls and 21 bands met 211 sites and 65 converged saddles, in 17,996 force calls, of which the last 3,404 gained little or nothing.", "barrier_eV": {"r²SCAN": 1.97, "r²SCAN+rVV10": 1.96, "PBEsol": 1.84, "HSE06": 1.98, "DD-PBE0": 1.98}, "r²SCAN": {"lowest_site": {"film's_bonds_changed": {"broken": {"Sc–O": 10}, "made": {"Sc–O": 10}}, "neighbours_Å": "O 2.02, O 2.09, O 2.14, O 2.17", "guest's_Bader_charge_e": 0.63, "cell's_moment_μB": 2.0, "guest's_Hirshfeld_moment_μB": 1.43, "highest_filled_level": {"over_the_film's_valence_edge_eV": 3.0, "share_on_the_guest": 0.42}, "film's_strain_energy_eV": 2.83, "atoms_within_3.6_Å_of_the_guest_xyz": "O 1.21 -1.61 -0.14; O -1.48 -1.48 -0.05; O -0.15 1.85 -1.05; O 1.70 0.49 1.26; Sc -2.45 -0.29 1.30; Sc -0.77 0.70 -2.60; Sc 0.28 -0.43 2.86; Sc 2.94 -0.38 -0.11; Sc -0.10 -2.97 0.66; O 0.84 -0.52 -3.04; Sc -1.67 2.73 0.07; O -0.08 3.01 1.34; O -3.15 1.31 -0.05; O 2.71 1.31 -1.62; Sc 1.35 -2.37 -2.11; Sc 1.72 2.28 2.03"}, "highest_top": {"distance_from_the_lowest_site_Å": 2.5, "film's_bonds_changed_since_then": {"broken": {"Sc–O": 11}, "made": {"Sc–O": 10}}, "neighbours_Å": "O 1.92, O 2.00, O 2.11, Sc 2.87", "guest's_Bader_charge_e": 0.53, "cell's_moment_μB": 2.0, "guest's_Hirshfeld_moment_μB": 1.41, "highest_filled_level": {"over_the_film's_valence_edge_eV": 3.03, "share_on_the_guest": 0.4}, "lowest_empty_level": {"over_the_film's_valence_edge_eV": 3.86, "share_on_the_guest": 0.35}, "film's_strain_energy_eV": 4.54, "atoms_within_3.6_Å_of_the_guest_xyz": "O 0.12 -1.89 -0.30; O 1.38 0.14 1.44; O 0.50 1.95 -0.63; Sc 2.43 1.20 -0.16; Sc -2.21 0.04 1.84; Sc -1.99 -2.02 -0.56; Sc 2.09 -1.85 0.79; Sc -0.66 2.71 0.99; O 2.84 -0.63 -0.74; Sc -0.96 1.78 -2.27; O 0.35 0.45 -3.13; O -3.34 -0.37 0.25; O -2.47 0.42 -2.26; O -1.15 -2.39 -2.40"}, "hops": [{"top_eV": 1.26, "top_is": "the highest point of a pull or a band, as no saddle converged", "neighbours_at_the_top_Å": "O 1.97, O 2.01, O 2.06, O 2.24", "next_site_eV": 0.47, "neighbours_there_Å": "O 2.05, O 2.07, O 2.21, O 2.30, Sc 2.59", "guest_moves_Å": 1.2, "film's_largest_move_Å": 1.2, "lesser_sites_passed": 8}, {"top_eV": 1.53, "top_is": "the highest point of a pull or a band, as no saddle converged", "neighbours_at_the_top_Å": "O 2.10, O 2.13, O 2.16, O 2.33, O 2.34, Sc 2.62", "next_site_eV": 0.77, "neighbours_there_Å": "O 2.15, O 2.15, O 2.23, O 2.33, O 2.64, Sc 2.70, Sc 2.73", "guest_moves_Å": 1.4, "film's_largest_move_Å": 1.5, "lesser_sites_passed": 2}, {"top_eV": 1.97, "neighbours_at_the_top_Å": "O 1.92, O 2.00, O 2.11, Sc 2.87", "next_site_eV": 0.68, "neighbours_there_Å": "O 2.05, O 2.16, O 2.18, O 2.20, O 2.20, Sc 2.59, Sc 2.63, Sc 2.71", "guest_moves_Å": 3.8, "film's_largest_move_Å": 0.6, "lesser_sites_passed": 12}, {"top_eV": 1.8, "neighbours_at_the_top_Å": "O 2.09, O 2.21, O 2.21, O 2.31, Sc 2.58, Sc 2.64", "next_site_eV": 0.56, "neighbours_there_Å": "O 2.10, O 2.13, O 2.17, O 2.21, Sc 2.44, Sc 2.54", "guest_moves_Å": 1.6, "film's_largest_move_Å": 0.5, "lesser_sites_passed": 1}, {"top_eV": 1.56, "neighbours_at_the_top_Å": "O 2.15, O 2.17, O 2.17, O 2.29, Sc 2.51, Sc 2.62", "next_site_eV": 0.48, "neighbours_there_Å": "O 2.04, O 2.06, O 2.20, O 2.27, O 2.40, Sc 2.56, Sc 2.66, Sc 2.70", "guest_moves_Å": 2.1, "film's_largest_move_Å": 0.7, "lesser_sites_passed": 1}, {"top_eV": 1.44, "neighbours_at_the_top_Å": "O 2.00, O 2.08, O 2.14, O 2.40, Sc 2.57, Sc 2.63", "next_site_eV": 0.67, "neighbours_there_Å": "O 2.10, O 2.14, O 2.17, O 2.23, O 2.27, Sc 2.59, Sc 2.60, Sc 2.77", "guest_moves_Å": 3.6, "film's_largest_move_Å": 0.4, "lesser_sites_passed": 4}], "film's_bonds_changed_at_the_end": {"broken": {"Sc–O": 11}, "made": {"Sc–O": 9}}, "lasting_change_in_the_film_eV": -0.93}}}, "doubts": ["Some of these results are doubtful; see the notes after them."], "notes_on_the_results": {"doubts": ["In cell 1 the guest leaves the film damaged, so a lower way probably exists, which may be a collective one."]}, "run_times": ["further relaxations at one charge, in r²SCAN at the searches' cutoff, in our DFT code, 2 runs (106 atoms): 86 to 136 s each on one H100.", "a stretch of the search for hops, in r²SCAN at the searches' cutoff, in our DFT code, 5 runs (106 atoms): 457 to 3,167 s each on one H100.", "searches for saddles and their ends with a learned potential, and not DFT, 4 runs (106 atoms): 331 to 706 s each on one shared H100.", "saddles from proposed paths, in r²SCAN at the searches' cutoff, in our DFT code, 2 runs (106 atoms): 252 to 449 s each on one H100.", "bands that could complete a lower chain, in r²SCAN at the searches' cutoff, in our DFT code, 2 runs (106 atoms): 56 to 96 s each on one H100.", "single points in r²SCAN, with the search for lower states, in our DFT code, 8 runs (105 to 106 atoms): 73 to 2,322 s each on 8 vCPUs (AMD EPYC, AMD EPYC 9755, Intel Xeon 6975P-C).", "single points in r²SCAN, then r²SCAN+rVV10, then PBEsol, with the search for lower states, in our DFT code, 6 runs (106 atoms): 203 to 889 s each on 8 vCPUs (AMD EPYC, AMD EPYC 9755, Intel Xeon).", "single points in HSE06, then DD-PBE0, with the search for lower states, in our DFT code, 6 runs (106 atoms): 51 to 74 s each on one H100.", "relaxations of the film with the guest taken out, in r²SCAN at the searches' cutoff, in our DFT code, 2 runs (105 atoms): 112 to 410 s each on 4 vCPUs (AMD EPYC, AMD EPYC 9755)."]}